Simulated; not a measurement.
{"formula": "WO3", "space_group": "P-1", "property": "point defect", "of": {"defect": "C on O's site", "site": ["O", "2i", 0.2154, 0.0342, 1.0052]}, "method": {"name": "HSE06 supercell at one k-point, with the atoms held where r²SCAN left them after a search in PBEsol, and corrected for its size", "program": "VASP 6.6.1, with our DFT code for the band gap and the permittivities, and pydefect 0.10.1 for the correction", "known_error": "Only two deep acceptors' levels were checked, which were 0.06 and 0.13 eV deeper than measured."}, "notes": ["A shallow level's depth isn't the hybrid's own, since the model takes its mass and permittivity from the study in r²SCAN. In such a compound of W, HSE06's gap may be too wide as well as too narrow, and the levels' depths err with it.", "The remaining notes are on the crystal's structure and ground state.", "The gap in r²SCAN is typically 20 to 30% too narrow, by our tests."], "caution": "Some of these results are doubtful; see the notes after them.", "structure": {"cell": {"a": 7.361, "b": 7.525, "c": 7.734, "alpha": 89.02, "beta": 89.31, "gamma": 89.33}, "sites": [["W", "2i", 0.2429, 0.022, 0.284], ["W", "2i", 0.2488, 0.5244, 0.2167], ["W", "2i", 0.2514, 0.5292, 0.7192], ["W", "2i", 0.257, 0.0267, 0.7815], ["O", "2i", -0.0001, 0.9667, 0.2828], ["O", "2i", 0.0019, 0.4663, 0.7805], ["O", "2i", 0.2178, 0.5351, 0.4947], ["O", "2i", 0.2154, 0.0342, 1.0052], ["O", "2i", 0.2169, 0.2586, 0.276], ["O", "2i", 0.214, 0.7588, 0.7693], ["O", "2i", 0.2855, 0.7589, 0.2246], ["O", "2i", 0.2835, 0.2585, 0.731], ["O", "2i", 0.2823, 0.488, 0.9947], ["O", "2i", 0.2843, 0.9871, 0.5054], ["O", "2i", 0.4979, 0.4655, 0.282], ["O", "2i", 0.4996, 0.0331, 0.2153]], "relaxed_in": "r²SCAN", "starting_structure": "a measured one from the Crystallography Open Database"}, "values": {"host_band_gap_eV": 2.97, "stable_charges": [4, 3, 2, 1, 0], "further_charges_may_be_stable": true, "transition_levels": [{"charges": "+4/+3", "above_valence_band_eV": 2.82, "below_conduction_band_eV": 0.15, "kind": "shallow donor"}, {"charges": "+3/+2", "above_valence_band_eV": 2.89, "below_conduction_band_eV": 0.08, "kind": "shallow donor"}, {"charges": "+2/+1", "above_valence_band_eV": 2.93, "below_conduction_band_eV": 0.04, "kind": "shallow donor"}, {"charges": "+1/0", "above_valence_band_eV": 2.97, "below_conduction_band_eV": 0.0, "kind": "shallow donor"}]}, "ground_state": {"method": "r²SCAN", "program": "our DFT code", "energy_above_hull_meV_per_atom": 0, "magnetic_order": "none"}, "notes_on_the_results": {"notes": ["Charges from +4 to −2 were calculated, in a supercell of 64 atoms whose images lie 10.5 Å apart. There, at one mean-value k-point, away from Γ, VASP relaxed 23 defect structures with PBEsol, and then, with r²SCAN, the best at each charge that the defect held. A relaxation stops, often at its first step in the second functional, once it is predicted to gain under 4 meV more in the first or 8 meV in the second, and that gain is counted. One that runs out of steps may have up to 50 meV left. The size correction (after Kumagai and Oba) uses a static permittivity of 11 to 79 by axis. Of three sites it is on the one that is lowest at a charge of −2, by 0.14 and 0.31 eV in PBEsol. Its other charges were started only there, and on another site its levels may differ. Of the twelve sites that O has, only three were calculated.", "VASP then ran HSE06 on three of the defect's structures and on the perfect cell, with the atoms held. Those are the states that were stable in r²SCAN or might become so, and the hybrid hasn't tested any other charge. The valence-band top is the perfect cell's highest level, moved by r²SCAN's step from its k-point to the true top, and the gap of 3.0 eV is HSE06's by our DFT code. These values leave out spin–orbit coupling, which narrows the ground state's gap by 0.05 eV.", "As the Fermi level rises through the gap, the defect's charge goes from +4 to +3, then +2, then +1, then 0. (+4/+3) is shallow: no deeper state of its electron was found, and a hydrogen-like model with a calculated band mass of 0.52 free-electron masses binds it by roughly 0.15 eV. (+3/+2) is shallow: no deeper state of its electron was found, and a hydrogen-like model with a calculated band mass of 0.52 free-electron masses binds it by roughly 0.082 eV. (+2/+1) is shallow: no deeper state of its electron was found, and a hydrogen-like model with a calculated band mass of 0.52 free-electron masses binds it by roughly 0.037 eV. (+1/0) is shallow: no deeper state of its electron was found, and a hydrogen-like model with a calculated band mass of 0.52 free-electron masses binds it by under 0.01 eV. No negative state was found to be stable in the gap (though the crossing (+4/−2) lies only 0.10 eV inside the conduction band).", "Counting from the valence-band top, the study from r²SCAN's energies, in the same gap, has (+4/+3) shallow, about 0.15 eV from the conduction-band bottom by a hydrogen-like model; (+3/+2) shallow, about 0.082 eV from the conduction-band bottom by a hydrogen-like model; (+2/+1) shallow, about 0.037 eV from the conduction-band bottom by a hydrogen-like model; (+1/0) shallow, under 0.01 eV from the conduction-band bottom by a hydrogen-like model.", "At a charge of +4, it has 2 O at 1.27 Å, where O had 1 W at 1.76 Å (of which 1 W is now 2.17 Å away), and lies 1.5 Å off the site, and one O atom has moved 0.9 Å towards the defect's site.", "In HSE06 some of the charge is in a band at a charge of +3, so that state is left out.", "These further numbers aren't settled. A state at a charge of +3 isn't counted, since some of the charge is in a band. If it is counted, then by HSE06's own states, at +4, +3 and −2, (+4/+3) lies 0.36 eV inside the conduction band. The energy of so spread an electron depends on the cell. At its one k-point, the perfect crystal's lowest empty level lies 0.30 eV above the conduction-band bottom, and the electron gains up to 0.15 eV by exchange with itself.", "No charge more positive than +4 was calculated, though it may reach one, so a level may be missing. Only the nearest neighbours are listed, so longer bonds may be left out."]}, "run_times": {"this_property": ["Our DFT code, r²SCAN single point (32 atoms, 3×3×3 k-mesh): 17 s on 4 vCPUs (Intel Xeon 6975P-C).", "Our DFT code, HSE06 single point (32 atoms, 3×3×3 k-mesh): 2.1 min on 32 vCPUs (AMD EPYC).", "Our DFT code, r²SCAN single point with band energies (32 atoms, 48 k-points, bands at 4 k-points): 31 s on 16 vCPUs (Intel Xeon).", "Our DFT code, r²SCAN DFPT Γ-point phonons, permittivity and Born charges with their ground state (32 atoms, 36 k-points, further k-points of its own for the field's response): 4.0 min on 16 vCPUs (AMD EPYC).", "pydefect, finite-size charge corrections, 32 runs: 2 to 5 s each on 4 vCPUs, summing to 77 s.", "Its runs, timed or not, include those on the perfect crystal, and the semilocal search for the defect's structures."]}}